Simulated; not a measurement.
{"formula": "Rb8I4Br3", "space_group": "C2/m", "property": "orbital make-up of the electronic states", "method": {"name": "r²SCAN+rVV10, with Löwdin's projections of the states", "program": "our DFT code", "known_error": "In our tests on 61 crystals, our DFT code and VASP agreed within 0.05 eV on a centre and 1 point on a share nine times in ten, but another choice of orbitals often changes a share by 10 to 60% of itself, and typically moves a centre by 0.1 eV, or by 0.3 for an early metal's d and 0.7 for a metal's p."}, "notes": ["Our DFT code projects the states on free atoms' orbitals, made orthogonal by Löwdin's method, and our own script averages over energy, so counts and shares are approximate.", "A shell's centre is the mean energy of the middle 80% of its filled states, over all its element's atoms, and its marks are the means around their 10% and 90% points. Its count includes its share of the bonds, so a formally empty shell has one too.", "Energies are from the valence-band top, and states are counted down to −17 eV. A shell may have gaps between its marks, so its centre is a mean and needn't be a level. Weight in a distant band can pull a mark far out, and the centre too.", "The shares of the highest filled and the lowest empty state are means over any states that are degenerate with them. Those within 0.3 eV can differ, since a flatter band nearby can outweigh that state.", "These states are calculated without spin–orbit coupling, which would split Br 4p, I 5p and Rb 4p.", "The remaining notes are on the crystal's structure and ground state.", "r²SCAN+rVV10 can choose the wrong magnetic order, or give one to a crystal that really has none."], "caution": "Some of these results are doubtful; see the notes after them.", "values": {"filled_shells": {"Rb 4p": {"electrons_per_atom": 6.0, "centre_eV": -12.98, "lower_mark_eV": -13.1, "upper_mark_eV": -12.8}, "I 5p": {"electrons_per_atom": 5.8, "centre_eV": -4.09, "lower_mark_eV": -4.5, "upper_mark_eV": -3.8}, "Br 4p": {"electrons_per_atom": 5.8, "centre_eV": -4.4, "lower_mark_eV": -4.7, "upper_mark_eV": -4.1}}, "shares_within_0.3_eV_of_the_valence_band_top_percent": {"I 5p": 4, "Br 4p": 2, "the rest": 94}, "shares_within_0.3_eV_of_the_conduction_band_bottom_percent": {"I 5p": 4, "Br 4p": 2, "the rest": 94}, "shares_of_the_highest_filled_state_percent": {"Br 4p": 4, "I 5p": 4, "the rest": 93}, "shares_of_the_lowest_empty_state_percent": {"I 5p": 3, "Br 4p": 1, "the rest": 96}}, "structure": {"cell": {"a": 14.227, "b": 14.221, "c": 10.05, "beta": 134.97}, "sites": [["Rb", "4g", 0, 0.2552, 0], ["Rb", "4h", 0, 0.256, 0.5], ["Rb", "4i", 0.2606, 0, 0.5098], ["Rb", "4i", 0.2615, 0, 0.0127], ["I", "2a", 0, 0, 0], ["I", "2c", 0, 0, 0.5], ["I", "4e", 0.25, 0.25, 0], ["Br", "2d", 0, 0.5, 0.5], ["Br", "4f", 0.25, 0.25, 0.5]], "relaxed_in": "r²SCAN+rVV10", "starting_structure": "a calculated one from the Alexandria database"}, "ground_state": {"method": "r²SCAN+rVV10", "program": "our DFT code", "energy_above_hull_meV_per_atom": 34, "magnetic_order": "antiferromagnetic"}, "notes_on_the_results": {"notes": ["The highest energy at which Rb 4p holds most of the states is −12.65 eV, and the next band begins 7.75 eV above that.", "The rest of the states lies in shells that aren't named, such as most elements' outer s, or in no orbital, as between the atoms. At the valence-band top and conduction-band bottom it is so large that the named shells are a poor description. Most metals' empty p shells aren't projected on, so their neighbours' counts and shares take in part of that weight.", "The remaining notes are on the crystal's structure and ground state.", "Each spin is spread over several atoms or lies between them. The spin density's absolute value adds up to 0.95 μB per formula unit, and the moments within atomic spheres, without their signs, to 0.11. The state that counts as parallel spins has a net moment of 1.00 μB per formula unit."]}, "run_times": {"this_property": ["Our DFT code, r²SCAN+rVV10 single point with density of states (30 atoms, 3×3×3 k-mesh, 144-point k-mesh for the density of states, spin-polarised): 9.4 min on 16 vCPUs (Intel Xeon)."]}}